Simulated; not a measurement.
{"formula": "Bi2Mo2O9", "space_group": "P2_1/c", "property": "the electronic and static permittivities, Born charges and optical vibrations at Γ", "method": {"name": "the dielectric response, starting from the crystal as relaxed in r²SCAN+D4", "program": "our DFT code", "run_in": "r²SCAN+D4", "as_run": ["Our DFT code calculated the response to a field by perturbation theory in r²SCAN, and the vibrations at Γ from displacements in r²SCAN+D4, for the relaxed crystal."], "by_quantity": ["birefringence: r²SCAN, of the electrons alone, at long wavelengths; in size", "electronic permittivity: r²SCAN", "refractive index: r²SCAN, of the electrons alone, at long wavelengths"], "in_general": "Perturbation theory gives the electronic permittivity and, except in most magnets, the Born charges. Where it can't take the ground state's functional, another stands in. Harmonic vibrations give the ions' part. Against measurements, r²SCAN's electronic permittivity was typically 5% off (HSE06's 2%), at worst 31% high or 66% low, and the top frequency 3%. Across 120 crystals, r²SCAN's static permittivity was typically 4% off below 20, and 21% above. Our DFT code gives the electrons' response and force constants. A repeat uses VASP. Our own scripts take slopes where runs give only forces or Berry phases, impose symmetry and sum rules, find the modes, and apply Gonze and Lee's formulas."}, "notes": ["Our DFT code calculated the response to a field by perturbation theory in r²SCAN, and the vibrations at Γ from displacements in r²SCAN+D4, for the relaxed crystal."], "values": {"electronic_permittivity": "4.96 (in r²SCAN)", "static_permittivity": 34.3, "refractive_index": "2.228 (in r²SCAN)", "birefringence": "0.047 (in r²SCAN)", "lowest_optical_vibration_at_Γ_in_cm⁻¹": 37, "highest_vibration_at_Γ_without_the_longitudinal_shift_in_cm⁻¹": 923, "highest_vibration_at_Γ_with_the_longitudinal_shift_in_cm⁻¹": 927}, "structure": {"cell": {"a": 11.85, "b": 10.831, "c": 16.798, "beta": 134.5}, "sites": [["Bi", "4e", 0.0023, 0.1233, 0.2435], ["Bi", "4e", 0.3381, 0.6248, 0.2506], ["Bi", "4e", 0.3457, 0.6216, 0.6032], ["Bi", "4e", 0.3575, 0.119, 0.6007], ["Mo", "4e", 0.0042, 0.6256, 0.9213], ["Mo", "4e", 0.0059, 0.6275, 0.5879], ["Mo", "4e", 0.3261, 0.6215, 0.9157], ["Mo", "4e", 0.3361, 0.1312, 0.9187], ["O", "4e", 0.0816, 0.2421, 0.6795], ["O", "4e", 0.0832, 0.5075, 0.8999], ["O", "4e", 0.0939, 0.0071, 0.9073], ["O", "4e", 0.0973, 0.7418, 0.6944], ["O", "4e", 0.1374, 0.2055, 0.0373], ["O", "4e", 0.149, 0.0539, 0.5984], ["O", "4e", 0.1564, 0.5635, 0.6009], ["O", "4e", 0.1693, 0.6882, 0.0579], ["O", "4e", 0.2051, 0.5113, 0.8075], ["O", "4e", 0.216, 0.2527, 0.8981], ["O", "4e", 0.2176, 0.7429, 0.9081], ["O", "4e", 0.223, 0.011, 0.8196], ["O", "4e", 0.4294, 0.5451, 0.0431], ["O", "4e", 0.4435, 0.0674, 0.0546], ["O", "4e", 0.4506, 0.6897, 0.9029], ["O", "4e", 0.458, 0.187, 0.9031], ["O", "4e", 0.4684, 0.7357, 0.7519], ["O", "4e", 0.4742, 0.0056, 0.748]], "relaxed_in": "r²SCAN+D4", "starting_structure": "a measured one from the Crystallography Open Database"}, "notes_on_the_results": {"notes": ["Electronic permittivity ε∞, with the ions held: 5.05 along b, and from 4.84 to 5.00 in the plane of a and c, with a mean of 4.96. Well below the gap and above the vibrations, the mean gives a refractive index of 2.228, and the birefringence is 0.047.", "Born charges in e, as means over directions, with their range over an element's sites: Bi +4.98 to +6.03, Mo +4.93 to +5.31, O −2.63 to −1.72.", "Static permittivity, with the ions free and the cell held: 35.3 along b, and from 27.9 to 39.7 in the plane of a and c, with a mean of 34.3. Of the 29.4 that the ions add to the mean, 2.83 comes from the vibration at 48 cm⁻¹ (kinetic energy 83% Bi) and 2.52 from that at 63 cm⁻¹ (43% Bi, 29% Mo and 28% O). The lowest vibration that adds 0.1 or more is at 37 cm⁻¹ (81% Bi), and adds 0.18. The polar vibrations' mean frequency, weighted by what each adds and taken over inverse squares, is 72 cm⁻¹.", "Optical vibrations at Γ, without the longitudinal shift, run from 37 to 923 cm⁻¹, and number 309. The lowest one's kinetic energy is 81% Bi, and the highest one's 85% O and 15% Mo. With the field that a long polar wave brings, the highest frequency in any direction is 927 cm⁻¹."]}, "run_times": {"this_calculation": ["Our DFT code, r²SCAN+D4 finite-difference Γ-point phonons with their ground state (104 atoms, 8 k-points): 3.4 h on 16 vCPUs (Intel Xeon).", "Our DFT code, r²SCAN DFPT permittivity and Born charges with their ground state (104 atoms, 8 k-points, further k-points of its own for the field's response): 3.0 min on 16 vCPUs (AMD EPYC).", "Together these used 55 vCPU-hours."]}}